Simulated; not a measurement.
{"formula": "Cs2LiAsI6", "space_group": "Fm-3m", "property": "effective masses", "method": {"name": "r²SCAN+rVV10 without spin–orbit coupling or phonons, as the bare bands' conductivity masses, averaged over each edge's carriers at 300 K", "program": "The DFT code and BoltzTraP2 26.3.1", "known_error": "In our tests against HSE06 with spin–orbit coupling, r²SCAN's mean masses were 8% off for the electrons of 12 semiconductors and 13% off for the holes of nine, which were mostly too light."}, "notes": ["The distance to the next band is the least at one k-point, among the states within 0.1 eV of the edge.", "Spin–orbit coupling on its heavy atoms can change the masses markedly.", "Spin–orbit coupling splits a degenerate valence top, and in our tests on nine cubic crystals made the holes' density-of-states mass 1.8 times lighter.", "The remaining notes are on the crystal's structure and ground state.", "The gap of a halide in r²SCAN+rVV10 is typically 25 to 35% too narrow, by our tests.", "With spin–orbit coupling a gap in r²SCAN+rVV10 is usually too narrow, so it needn't be nearer the real one than the gap without."], "values": {"electron_mass_mₑ": 0.35, "electron_density_of_states_mass_mₑ": 0.89, "effective_density_of_conduction_states_at_300_K_per_cm3": 2.1e+19, "conduction_bottom_at": "L", "distance_to_the_next_conduction_band_eV": 1.32, "hole_mass_mₑ": 1.1, "hole_density_of_states_mass_mₑ": 4.3, "effective_density_of_valence_states_at_300_K_per_cm3": 2.2e+20, "valence_top_at": "Γ", "distance_to_the_next_valence_band_eV": 0.0}, "structure": {"cell": {"a": 11.613}, "sites": [["Cs", "8c", 0.25, 0.25, 0.25], ["Li", "4a", 0, 0, 0], ["As", "4b", 0.5, 0.5, 0.5], ["I", "24e", 0.254, 0, 0]], "relaxed_in": "r²SCAN+rVV10", "starting_structure": "a calculated one from the Alexandria database"}, "ground_state": {"method": "r²SCAN+rVV10", "program": "dft", "energy_above_hull_meV_per_atom": 40, "magnetic_order": "none"}, "notes_on_the_results": {"notes": ["Three bands meet at the valence top, to within 5 meV."]}, "run_times": {"this_property": ["r²SCAN+rVV10 single point with band energies (10 atoms, 3×3×3 k-mesh, bands at 10 k-points): 11 s on 4 vCPUs (Intel Xeon).", "r²SCAN+rVV10 single point with band energies, 5 runs (10 atoms, 3×3×3 k-mesh): from 8 s (bands at 79 k-points) to 27 s (bands at 320 k-points) on 16 vCPUs, summing to 93 s.", "BoltzTraP2, band interpolation and Boltzmann transport (10 atoms, 4 bands, 310 irreducible k-points): 5 s on 4 vCPUs (AMD EPYC).", "Together these used 26 vCPU-minutes."]}}